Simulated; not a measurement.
{"formula": "Sn4GeS5", "space_group": "I4", "property": "orbital make-up of the electronic states", "method": {"name": "r²SCAN, with Löwdin's projections of the states", "program": "our DFT code", "known_error": "In our tests on 61 crystals, our DFT code and VASP agreed within 0.05 eV on a centre and 1 point on a share nine times in ten, but another choice of orbitals often changes a share by 10 to 60% of itself, and typically moves a centre by 0.1 eV, or by 0.3 for an early metal's d and 0.7 for a metal's p."}, "notes": ["Our DFT code projects the states on free atoms' orbitals, made orthogonal by Löwdin's method, and our own script averages over energy, so counts and shares are approximate.", "A shell's centre is the mean energy of the middle 80% of its filled states, over all its element's atoms, and its marks are the means around their 10% and 90% points. Its count includes its share of the bonds, so a formally empty shell has one too.", "Energies are from the valence-band top, and states are counted down to −17 eV. A shell may have gaps between its marks, so its centre is a mean and needn't be a level. Weight in a distant band can pull a mark far out, and the centre too.", "The shares of the highest filled and the lowest empty state are means over any states that are degenerate with them. Those within 0.3 eV can differ, since a flatter band nearby can outweigh that state.", "The rest of the states lies in shells that aren't named, such as most elements' outer s, or in no orbital, as between the atoms.", "These states are calculated without spin–orbit coupling, which would split Sn 5p."], "values": {"filled_shells": {"Sn 5s": {"electrons_per_atom": 1.9, "centre_eV": -6.01, "lower_mark_eV": -9.5, "upper_mark_eV": -1.1}, "Sn 5p": {"electrons_per_atom": 1.7, "centre_eV": null, "lower_mark_eV": null, "upper_mark_eV": -1.4}, "Ge 4s": {"electrons_per_atom": 1.9, "centre_eV": -7.11, "lower_mark_eV": -10.9, "upper_mark_eV": -1.3}, "Ge 4p": {"electrons_per_atom": 1.8, "centre_eV": null, "lower_mark_eV": null, "upper_mark_eV": -1.7}, "S 3p": {"electrons_per_atom": 4.6, "centre_eV": -3.69, "lower_mark_eV": -7.0, "upper_mark_eV": -1.3}}, "shares_within_0.3_eV_of_the_valence_band_top_percent": {"S 3p": 40, "Sn 5s": 22, "Sn 5p": 21, "Ge 4s": 5, "Ge 4p": 4, "the rest": 8}, "shares_within_0.3_eV_of_the_conduction_band_bottom_percent": {"Sn 5p": 56, "S 3p": 12, "Ge 4p": 9, "Sn 5s": 3, "Ge 4s": 1, "the rest": 19}, "shares_of_the_highest_filled_state_percent": {"Sn 5p": 34, "S 3p": 25, "Sn 5s": 17, "Ge 4p": 6, "Ge 4s": 3, "the rest": 15}, "shares_of_the_lowest_empty_state_percent": {"Sn 5p": 54, "S 3p": 15, "Ge 4p": 8, "Sn 5s": 5, "Ge 4s": 1, "the rest": 18}}, "structure": {"cell": {"a": 9.12, "c": 5.817}, "sites": [["Sn", "8c", 0.1066, 0.2988, 0], ["Ge", "2a", 0, 0, 0.4872], ["S", "2a", 0, 0, 0.0646], ["S", "8c", 0.104, 0.2838, 0.5368]], "relaxed_in": "r²SCAN", "starting_structure": "a calculated one from the Alexandria database"}, "ground_state": {"method": "r²SCAN", "program": "our DFT code", "energy_above_hull_meV_per_atom": 113, "magnetic_order": "none"}, "notes_on_the_results": {"notes": ["Part of Sn 5p lies far down, among the s bands, which pull its lower mark down to −13.6 eV, and can pull its centre too, which comes out at −4.97 eV, so neither is given as a value.", "Part of Ge 4p lies far down, among the s bands, which pull its lower mark down to −13.3 eV, and can pull its centre too, which comes out at −4.91 eV, so neither is given as a value.", "The remaining notes are on the crystal's structure and ground state.", "At its size, the gap in r²SCAN is typically 20 to 40% too narrow, by our tests, and can be under half the real one."]}, "run_times": {"this_property": ["Our DFT code, r²SCAN single point with density of states (10 atoms, 6×6×6 k-mesh, 12×12×12 k-mesh for the density of states): 48 s on 16 vCPUs (AMD EPYC)."]}}